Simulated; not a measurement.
{"formula": "Ba(SH)2", "space_group": "Pnma", "property": "relaxed structure and formation energy", "method": {"name": "r²SCAN", "program": "dft", "known_error": "On compounds other than oxides and halides in our tests, it missed measured formation enthalpies by 0.06 eV per atom and volumes by 1.6% on average. Its competing phases and elements may have used any of our builds. Put on one zero, their energies agreed within 0.13 meV per atom in nine of ten, but about one magnetic run in fifty ended in another state."}, "notes": ["A learned potential took the relaxation's first steps, and DFT finished it. No distortion of lower symmetry was looked for, except any that an order of spins or orbitals brings, so the crystal may be unstable against one.", "The hull is built from a list of measured and predicted phases of these elements, in the same method. Most of those were relaxed by a learned potential and then loosely by DFT, which in a few left the potential's cell as it was.", "The formation energy leaves out zero-point energy, which matters with so much hydrogen.", "A label such as H1 counts that element's sites, in the structure's order.", "The formation energy is relative to bcc Ba, H₂ molecules and orthorhombic S₈.", "The gap in r²SCAN is typically 20 to 30% too narrow, by our tests."], "values": {"formation_energy_eV_per_atom": -1.107, "energy_above_hull_meV_per_atom": 14, "cohesive_energy_eV_per_atom": 3.63, "band_gap_eV": 3.72, "gap_is_direct": false, "least_direct_gap_eV": 3.82, "density_g_per_cm3": 2.87, "volume_Å3_per_atom": 23.58, "magnetic_order": "none", "dimensions_of_bonding": 3, "is_polar": false, "nearest_neighbours_Å": {"H–S": 1.34, "Ba–S": 3.19}, "neighbours": {"Ba": "7 S at 3.19 to 3.31 Å", "H1": "1 S at 1.35 Å, facing 1 S at 2.65 Å (S–H···S 157°)", "H2": "1 S at 1.34 Å", "S1": "1 H at 1.34 Å and 3 Ba (2 at 3.19 and 1 at 3.20 Å)", "S2": "1 H at 1.35 Å and 4 Ba (1 at 3.24, 2 at 3.28 and 1 at 3.31 Å)"}, "lowest_mixture_of_other_formulas": [{"formula": "Ba(H2S)(SH)2", "space_group": "Pmc2_1", "share_of_atoms": 0.8, "formation_energy_eV_per_atom": -0.773, "structure_is_from": "OQMD"}, {"formula": "BaS", "space_group": "Fm-3m", "share_of_atoms": 0.2, "formation_energy_eV_per_atom": -2.428, "structure_is_from": "the Materials Project"}], "energy_above_that_mixture_meV_per_atom": -3}, "structure": {"cell": {"a": 11.85, "b": 5.177, "c": 7.687}, "sites": [["Ba", "4c", 0.1605, 0.25, 0.1078], ["H", "4c", 0.4116, 0.25, 0.1849], ["H", "4c", 0.4814, 0.25, 0.8801], ["S", "4c", 0.3703, 0.25, 0.8459], ["S", "4c", 0.3879, 0.25, 0.357]], "relaxed_in": "r²SCAN", "before_relaxation": {"source": "a guess, made by putting other elements into another crystal's structure, and relaxing or resizing it with learned potentials", "space_group": "Pnma", "cell": {"a": 11.983, "b": 5.134, "c": 7.746}, "sites": [["Ba", "4c", 0.1603, 0.25, 0.1061], ["H", "4c", 0.4129, 0.25, 0.1887], ["H", "4c", 0.4752, 0.25, 0.8802], ["S", "4c", 0.3661, 0.25, 0.8444], ["S", "4c", 0.3901, 0.25, 0.3587]]}}, "notes_on_the_results": {"notes": ["Through its 7 S, Ba shares edges with 8 Ba, and corners with 2 Ba.", "The crystal lies 14 meV per atom above another structure of this formula, one from our own calculations in space group P2_1/c. That structure has a formation energy of −1.121 eV per atom and 22.6 Å³ per atom, and is listed with 20 atoms in its primitive cell. On its own mesh of k-points, that structure's gap is 4.1 eV in r²SCAN.", "The relaxed crystal is itself among the listed phases, one built by analogy with a form of SrO₂H₂.", "No moments survive from a start with parallel spins.", "The band gap is indirect, from a point near k = (0, 0, 0.4) to a point near k = (0, 0.2, 0). The least direct gap lies at Γ. Here k is in the reciprocal axes of the conventional cell."]}, "run_times": {"relaxation_and_ground_state": ["The learned potential PET-MAD, first guess at the structure, which DFT may not use (20 atoms): 21 s on 4 vCPUs (AMD EPYC).", "r²SCAN single point, 2 runs (20 atoms): 30 s (96 k-points) and 34 s (24 k-points, spin-polarised) on 4 vCPUs (Intel Xeon).", "r²SCAN relaxation (20 atoms, 24 k-points, 6 steps): 8 s on 16 vCPUs (Intel Xeon).", "r²SCAN single point with band energies (20 atoms, 24 k-points, bands at 58 k-points): 14 s on 16 vCPUs (Intel Xeon).", "r²SCAN single point with band energies, 2 runs (20 atoms, 24 k-points): 21 s (bands at 7 k-points) and 30 s (bands at 15 k-points) on 4 vCPUs (Intel Xeon).", "Together these used 15 vCPU-minutes."]}}